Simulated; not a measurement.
{"formula": "RbLiZnBr4", "space_group": "P2_1/m", "property": "spin–orbit splittings at the band edges", "method": {"name": "r²SCAN with spin–orbit coupling", "program": "dft", "known_error": "In our tests on 11 semiconductors with no atom heavier than tellurium, r²SCAN's split-off energies were typically 5% under the measured ones (in Carrier and Wei, arXiv:cond-mat/0403409), while its gaps are usually too narrow, and its spin splittings have had only one test against measurement (Sakano et al., arXiv:1205.3005)."}, "notes": ["The bands, and so the gap, were made self-consistent with spin–orbit coupling, with no atom moved.", "The crystal has an inversion, which with time reversal keeps every level twofold, so no band's spins are split.", "The remaining notes are on the crystal's structure and ground state.", "The gap of a halide in r²SCAN+rVV10 is typically 25 to 35% too narrow, by our tests."], "structure": {"cell": {"a": 6.363, "b": 7.482, "c": 9.094, "beta": 106.09}, "sites": [["Rb", "2e", 0.237, 0.25, 0.0771], ["Li", "2e", 0.3009, 0.25, 0.6518], ["Zn", "2e", 0.8141, 0.25, 0.6737], ["Br", "2e", 0.5092, 0.25, 0.4538], ["Br", "2e", 0.6464, 0.25, 0.8884], ["Br", "4f", 0.0644, 0.0018, 0.7203]], "relaxed_in": "r²SCAN+rVV10", "starting_structure": "a calculated one from the Alexandria database"}, "values": {"r²SCAN_gap_without_the_coupling_eV": 4.12, "r²SCAN_gap_with_the_coupling_eV": 4.07, "valence_top_at": "Γ", "conduction_bottom_at": "Γ", "valence_spin_splitting_meV": 0, "valence_spin_splitting_coefficient_α_eV_Å": 0, "conduction_spin_splitting_meV": 0, "conduction_spin_splitting_coefficient_α_eV_Å": 0}, "ground_state": {"method": "r²SCAN+rVV10", "program": "dft", "energy_above_hull_meV_per_atom": 29, "magnetic_order": "none"}, "notes_on_the_results": {"notes": ["Without the coupling, neither edge is a threefold level that lies clear of the other bands, so no split-off energy is given."]}, "run_times": {"this_property": ["r²SCAN single point, 2 runs (14 atoms): 12 s (24 k-points) and 23 s (90 k-points) on 4 vCPUs (Intel Xeon).", "r²SCAN single point with band energies (14 atoms, 24 k-points, bands at 71 k-points): 13 s on 16 vCPUs (Intel Xeon).", "r²SCAN single point with band energies (14 atoms, 24 k-points, bands at 20 k-points): 15 s on 4 vCPUs (Intel Xeon).", "r²SCAN+SOC single point with band energies (14 atoms, 24 k-points, with a search for the band edges over many further k-points): 24 s on 16 vCPUs (Intel Xeon).", "Together these used 13 vCPU-minutes."]}}